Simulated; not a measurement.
{"formula": "Y5Co2Au", "space_group": "I4/mcm", "property": "magnetic moments under pressure", "method": {"name": "r²SCAN, from cells of slightly less and more volume with the shape and atoms relaxed, at 0 K", "program": "dft", "known_error": "In our tests of r²SCAN on three strongly magnetic metals, the net moment's fall with pressure was within 12% of the measured one in two of them, but three times too small in YFe₂, and in 29 crystals whose d ln m/d ln V was 1 or more, another meta-GGA found no magnetic order in half, and typically differed by a factor of two in the rest."}, "notes": ["The values leave out spin–orbit coupling.", "The remaining notes are on the crystal's structure and ground state.", "r²SCAN puts the magnetic metals Cr, Fe and Co too low in energy beside many of their compounds, so one that has been made can seem unstable, most of all where that element is among its competing phases.", "r²SCAN can give a metal moments that are too large, or that the real one lacks, and can choose the wrong order."], "caution": "The crystal's structure or ground state is in some doubt; see the notes after the results.", "values": {"log_moment_slope_with_log_volume": 2.41, "hydrostatic_bulk_modulus_GPa": 64.5}, "structure": {"cell": {"a": 7.314, "c": 14.276}, "sites": [["Y", "4c", 0, 0, 0], ["Y", "16l", 0.1749, 0.6749, 0.1396], ["Co", "8h", 0.3926, 0.8926, 0], ["Au", "4a", 0, 0, 0.25]], "relaxed_in": "r²SCAN", "starting_structure": "a calculated one from the Alexandria database"}, "ground_state": {"method": "r²SCAN", "program": "dft", "energy_above_hull_meV_per_atom": 36, "magnetic_order": "antiferromagnetic"}, "notes_on_the_results": {"notes": ["With 2% less and more volume (steps of 0.02 in ln V), and the shape and atoms relaxed, in the same magnetic order, the pressure changes by +1.34 and −1.24 GPa, which is a bulk modulus of 64.5 GPa. Each 1% of volume changes a by 0.24% and c by 0.53%.", "The integral of the spin density's size, which is 0.57 μB per atom, changes by −5.00% when squeezed and by +4.66% when stretched, so d ln m/d ln V is 2.41.", "The remaining notes are on the crystal's structure and ground state.", "In its magnetic order, a distortion strains the crystal by up to 0.2%, which is averaged out in the structure that is given."]}, "run_times": {"this_property": ["r²SCAN relaxation in a fixed cell, 8 runs (32 atoms, 128 k-points, spin-polarised): from 2.1 min (2 steps) to 4.8 min (3 steps) on 16 vCPUs, summing to 30 min."]}}